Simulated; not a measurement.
{"material": "amorphous Nb₆₉Ta₁₈Ti₁₃ oxide", "family": "optical oxide films and glasses", "design": {"base": "Nb", "second": "Ti", "second_percent": 13, "third": "Ta", "third_percent": 18, "fourth": null, "fourth_percent": 0}, "nominal_atomic_percent": {"Nb": 20.09, "O": 70.89, "Ta": 5.24, "Ti": 3.78}, "method": "The learned potential PET-MAD-S 1.6 cooled 6 melts of about 101 atoms (starting temperature 3300 to 3700 K) at 72 to 81 K/ps, with its pressure corrected to DFT's, to 45% of their starting temperature, and then to 300 K in a few ps. r²SCAN+rVV10 then relaxed each glass's atoms and volume at 0 K. Springs kept the hot anions from pairing. So fast a quench leaves more disorder than a real glass has, and the composition may really crystallise or unmix. VASP then calculated the cells in r²SCAN+rVV10 at one k-point, without spin. A cell counts as relaxed if no force is over 0.15 eV/Å. A learned potential proposes how the ions follow a strain or a field, and directions in which it slides are pinned. That can leave one cell's modulus a fifth too high. The moduli are Voigt's averages, an upper bound. Neighbours are counted within 1.32 times the cation's usual distance to its three nearest anions, and their means are over the cations. The mean bond length averages each kind of bond's median. The formation energy is from the elements' crystals and molecules, whose runs had their own cutoff and k-meshes, with no correction. The electrons' responses are plain r²SCAN's. The spectrum is of independent electrons on a finer mesh, with the empty bands raised by HSE06's shift. Tauc's line is fitted where α is 30,000 to 200,000 per cm, and no gap is given where it ends well below the cells' lowest transitions. The index is at 633 nm, from ε∞ in a finite field, with that spectrum's dispersion.", "check_against_measurements": {"summary": "Against measurements on dense films and bulk glasses of oxides and oxynitrides, this method's mean error, and its root-mean-square error in a change, were: density 1% low and 5% (45 cases); Young's modulus 18% low and 21% (29 cases); index 1% high and 3% (34 cases); dielectric constant κ 3% low and 37% (76 cases); Tauc gap 13% low and 23% (31 cases, and 1 with no value). Over amorphous materials of all sorts, they were 1% high and 2% for 50 bond lengths, and 1% high and 13% for 53 coordination numbers. No formation energy or thermal conductivity was compared.", "properties": {"density": {"bar": "met", "least_change_taken_as_resolved": "12%"}, "Young's modulus": {"bar": "missed, with an error in a change of 21% (23% among films), against a bar of 11% and 64% for predicting no change", "least_change_taken_as_resolved": "26%"}, "refractive index": {"bar": "missed, with an error in a change of 4.1% among films, against a bar of 3.5% and 19% for predicting no change", "least_change_taken_as_resolved": "7%"}, "dielectric constant κ": {"bar": "missed, with an error in a change of 37% (45% among films), against a bar of 15% and 90% for predicting no change", "least_change_taken_as_resolved": "57%"}, "Tauc gap": {"bar": "missed, with an error in a change of 23%, against a bar of 9% and 39% for predicting no change", "least_change_taken_as_resolved": "26%"}, "mean bond length": {"bar": "missed, with an error in a change of 2.7% among films, against a bar of 2% and 22% for predicting no change", "least_change_taken_as_resolved": "4%"}, "mean coordination number": {"bar": "missed, with an error in a change of 13% (15% among films), against a bar of 10% and 69% for predicting no change", "least_change_taken_as_resolved": "17%"}}}, "density_g_per_cm3": {"mean": 4.783, "standard_error": 0.149, "cells": 6}, "youngs_modulus_gpa": {"mean": 72.475, "standard_error": 4.739, "cells": 6}, "refractive_index": {"mean": 2.16, "standard_error": 0.041, "cells": 4}, "static_dielectric_constant": {"mean": 22.971, "standard_error": 1.556, "cells": 4}, "tauc_gap_ev": {"mean": 4.181, "standard_error": 0.033, "cells": 4}, "mean_coordination": {"mean": 5.559, "standard_error": 0.059, "cells": 6}, "mean_bond_length_angstrom": {"mean": 1.948, "standard_error": 0.006, "cells": 6}, "formation_energy_ev_per_atom": {"mean": -2.919, "standard_error": 0.009, "cells": 6}, "reuss_lower_bound_on_youngs_modulus_gpa": 59.228, "neighbours": {"Nb": {"O": {"number": 5.623, "median_distance_angstrom": 1.958}}, "O": {"Nb": {"number": 1.592, "median_distance_angstrom": 1.958}, "Ta": {"number": 0.413, "median_distance_angstrom": 1.948}, "Ti": {"number": 0.278, "median_distance_angstrom": 1.894}}, "Ta": {"O": {"number": 5.562, "median_distance_angstrom": 1.948}}, "Ti": {"O": {"number": 5.217, "median_distance_angstrom": 1.894}}}, "spectrum": {"note": "Near and below the gap it includes the defect states that so fast a quench leaves.", "photon_energy_ev": [3.2, 3.7, 4.2, 4.7, 5.2, 5.7, 6.2, 6.7, 7.2], "epsilon_2": [0.0, 0.0, 0.031, 1.065, 3.59, 5.496, 5.997, 5.728, 5.149]}, "notes_on_the_results": {"remarks": ["HSE06's highest filled and lowest empty levels at Γ, which may be a defect's, lie 4.15, 4.34, 4.21, 4.21 eV apart in the cells. It puts the six levels on each side of the gap 1.07 eV further apart, on average, than r²SCAN does.", "Tauc's line is fitted to the cells' mean r²SCAN spectrum of independent electrons, raised by that much, where α is 30,000 to 200,000 cm⁻¹. α first reaches 10,000 cm⁻¹ at 4.35 eV and 100,000 cm⁻¹ at 4.75 eV.", "The cells' own indices are 2.047, 2.180, 2.248, 2.160, and those cells' mean density is 4.703 g/cm³."]}, "run_times": ["melt and quench on the learned potential PET-MAD-S 1.6 (with VASP's single points, to correct its pressure), 6 runs (96 to 103 atoms): 8,356 to 9,609 s each on 4 vCPUs (AMD EPYC).", "r²SCAN+rVV10 relaxation in VASP, 6 runs (96 to 103 atoms): 626 to 1,619 s each on 16 vCPUs (AMD EPYC, Intel Xeon).", "r²SCAN response to a field in VASP, 4 runs (103 atoms): 1,712 to 4,495 s each on 16 vCPUs (AMD EPYC, Intel Xeon).", "r²SCAN response to a field in VASP (again, by damped steps, as the Born charges had missed their sum rule), 2 runs (103 atoms): 2,911 to 6,015 s each on 16 vCPUs (AMD EPYC, Intel Xeon).", "r²SCAN+rVV10 force constants in VASP, 4 runs (103 atoms): 638 to 1,384 s each on 16 vCPUs (AMD EPYC, Intel Xeon).", "r²SCAN+rVV10 elastic constants in VASP, 6 runs (96 to 103 atoms): 1,057 to 2,577 s each on 16 vCPUs (AMD EPYC, Intel Xeon).", "HSE06 levels in VASP, 4 runs (103 atoms): 324 to 402 s each on 16 vCPUs (AMD EPYC, Intel Xeon).", "r²SCAN optical spectrum in VASP, 4 runs (103 atoms): 794 to 1,436 s each on 16 vCPUs (AMD EPYC, Intel Xeon)."]}